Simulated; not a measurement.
{"formula": "Ni3S2", "space_group": "R32", "property": "relaxed structure and ground state", "method": {"name": "MS2", "program": "VASP 6.6.1", "in_general": "The crystal is relaxed with density functional theory in VASP, a plane-wave PAW code, using MS2, a meta-GGA functional, with spin. DFT starts from a learned potential's guess (PET-MAD or PET-OMat) where that lies near the starting structure, and from the starting structure too where the guess goes far. A few collinear magnetic orders are tried wherever a moment survives, and the relaxation keeps the starting symmetry unless such an order lowers it. All this is at 0 K, for perfectly ordered crystals, without zero-point energy, spin–orbit coupling, a Hubbard U or long-range dispersion forces. VASP gives the energies, forces and stresses, and our own optimiser moves the atoms and the cell, with the stress corrected for the finite cutoff. In our tests, runs on one structure settled in states up to 0.17 eV per atom apart, and volumes were up to 8% too small.", "caveats": ["The ground state's runs didn't search the filling of the open d or f shell, so a state of lower energy, perhaps with a gap, may have been missed.", "In our tests on magnetic metals, MS2's runs in VASP on one structure settled in states up to 0.17 eV per atom apart."]}, "values": {"volume_Å3_per_atom": 13.11, "density_g_per_cm3": 6.08, "formation_energy_eV_per_atom": -0.279, "band_gap_eV": 0.0, "magnetic_order": "antiferromagnetic", "net_spin_moment_μB_per_formula_unit": 0.0, "largest_atomic_spin_moment_μB": 0.38}, "structure": {"cell": {"a": 5.695, "c": 7}, "sites": [["Ni", "9d", 0.7502, 0, 0], ["S", "6c", 0, 0, 0.2534]], "relaxed_in": "MS2", "starting_structure": "a measured one from the Crystallography Open Database", "before_relaxation": {"space_group": "R32", "cell": {"a": 5.746, "c": 7.135}, "sites": [["Ni", "9d", 0.747, 0, 0], ["S", "6c", 0, 0, 0.245]]}}, "measured": ["Measured at an unlisted temperature: a = 5.746 Å and c = 7.135 Å (Fleet, American Mineralogist 62, 341, 1977; COD 9000564). The relaxed volume is 3.6% smaller. In the measured cell, the relaxed fractional coordinates put every atom within 0.06 Å of its measured place."], "notes_on_the_results": {"notes": ["Relaxed Ni₃S₂: space group R32, 5 atoms in the primitive cell, 13.11 Å³ per atom, 6.08 g/cm³", "Neighbours: Ni has 4 S (2 at 2.25 and 2 at 2.27 Å) and 4 Ni (2 at 2.46 and 2 at 2.47 Å) [NiS₄ tetrahedron, angles 101 to 126°]. S has 6 Ni (3 at 2.25 and 3 at 2.27 Å).", "Formation energy: −0.279 eV per atom, from ferromagnetic fcc Ni (space group Fm-3m) and orthorhombic S₈ (space group Fddd).", "Magnetism: antiferromagnetic, with no net moment. Spins are opposed in half of the Ni–Ni pairs at 2.47 Å. The spins form alternating (001) layers, 2.3 Å apart. The moments within atomic spheres, whose radii are about 0.4 of each atom's shortest bond and so grow with it, are Ni ±0.38 μB. A first search missed these moments, which only some starts reach. DFT often gives such a metal moments that the real one lacks, so these may not be real.", "This is the lowest state found from nine collinear starts. On the structure relaxed from parallel spins, rougher runs with fewer k-points give the states these energies in meV per Ni, by the share of Ni–Ni pairs that are opposed: this order (half at 2.47 Å), −5.5; no moments, 0. With each relaxed and with the full k-points, this state lies 8.4 meV per Ni below the state without moments.", "Band gap (MS2): none, so it is a metal. The density of states at the Fermi level, averaged over about 0.1 eV, is 0.31 per eV per atom."]}, "run_times": {"this_calculation": ["The learned potential PET-OMat, first guess at the structure, which DFT may not use (5 atoms): 16 s on 4 vCPUs (Intel Xeon).", "VASP, MS2 single point, 10 runs: from 1.9 min (5 atoms, 500 k-points, light settings) to 14 min (10 atoms, 6×6×6 k-mesh, spin-polarised, light settings) on 4 vCPUs (AMD EPYC), summing to 51 min.", "VASP, MS2 single point, 4 runs (10 atoms, spin-polarised): from 8.4 min (250 k-points, light settings) to 11 min (7×7×7 k-mesh) on 16 vCPUs, summing to 37 min.", "The learned potential PET-OMat, finite-difference Hessian to precondition DFT's relaxation, 4 runs: from 9 s (5 atoms) to 12 s (10 atoms) on 4 vCPUs, summing to 42 s.", "VASP, MS2 relaxation, 4 runs: from 3.0 min (5 atoms, 500 k-points, 3 steps) to 20 min (10 atoms, 196 k-points, spin-polarised, 3 steps) on 16 vCPUs, summing to 31 min.", "VASP, MS2 single point with band energies (10 atoms, 7×7×7 k-mesh, bands at 101 k-points, spin-polarised): 18 min on 16 vCPUs (AMD EPYC).", "Together these used 26 vCPU-hours."]}}